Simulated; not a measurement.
{"series": "Core levels after adsorption of CO2 on metals with adsorbed O", "what_changes": "the metal, with its usual cover of O", "about": "These values are gathered from the members' own records, and the series may have further members that aren't given here. A pair of members is compared in the methods that have both. The methods disagree on it if two put it in opposite orders, each by more than any stated margin, and it's otherwise too close to tell if one is within that margin. Signs are counted likewise. A percentage is null where the mean size is within the margin. Agreement between methods doesn't show that they're right.", "quantities": [{"quantity": "O 1s binding energy from the Fermi level, in eV", "methods_and_checks": ["Plane-wave PAW DFT in VASP 6.6.1, as the difference of total energies with and without a core hole, corrected on a surface for the hole's periodic images. Each functional takes the same structure, which r²SCAN+rVV10 in our DFT code relaxed, mostly from a learned potential's proposal. Each element's binding energies are tied to one measured line, so the functionals' agreement on their size shows little, and it's their changes between members that test them. The runs have a frozen core, and on our test molecules r²SCAN's 2p shifts of Al, Si, P and S were on average 6 to 7% larger than all-electron PySCF's, by up to 0.6 eV, and some metals' were off by as large a share or more. A small shift whose initial- and final-state parts nearly cancel can be off by a larger one. A member with unlike atoms of an element gives the sort that its note names. Unless the quantity names an element, that atom can be of another element from one member to the next, as the one that binds comes first. Outside metals each face has its own zero, its vacuum level, so a change of binding energy between faces includes that of their potentials, and spectra wouldn't show it as it stands. Members can differ in their site and coverage, and their own records have the known errors."], "members": [{"member": "Mo(110), with half a layer of O in threefold hollows (2×1)", "note": "1s of O in CO2, bonded to C, and to 2 Mo of the surface", "r²SCAN": 531.12, "RPBE": 531.17, "PBEsol": 531.36}, {"member": "Ru(0001), with a quarter layer of O in hcp hollows (2×2)", "note": "1s of O in CO2, bonded to C, and to Ru of the surface", "r²SCAN": 534.37, "RPBE": 534.15, "PBEsol": 534.16}], "agreement": {"margin": 0.1, "all methods": {"on_each_member's_sign": {"agree": 2, "disagree": 0}, "on_each_pair's_order": {"agree": 1, "disagree": 0}}, "RPBE against r²SCAN": {"on_each_member's_sign": {"agree": 2, "disagree": 0}, "on_each_pair's_order": {"agree": 1, "disagree": 0}, "mean_difference": -0.085, "mean_absolute_difference_as_percent_of_the_mean_size": 0.0, "mean_absolute_difference_in_changes_between_members_as_percent_of_their_mean_size": 8.3}, "PBEsol against r²SCAN": {"on_each_member's_sign": {"agree": 2, "disagree": 0}, "on_each_pair's_order": {"agree": 1, "disagree": 0}, "mean_difference": 0.015, "mean_absolute_difference_as_percent_of_the_mean_size": 0.0, "mean_absolute_difference_in_changes_between_members_as_percent_of_their_mean_size": 13.8}}}, {"quantity": "shift from free CO2's O bonded to C, in eV", "methods_and_checks": ["Plane-wave PAW DFT in VASP 6.6.1, as the difference of total energies with and without a core hole, corrected on a surface for the hole's periodic images. Each functional takes the same structure, which r²SCAN+rVV10 in our DFT code relaxed, mostly from a learned potential's proposal. Each element's binding energies are tied to one measured line, so the functionals' agreement on their size shows little, and it's their changes between members that test them. The runs have a frozen core, and on our test molecules r²SCAN's 2p shifts of Al, Si, P and S were on average 6 to 7% larger than all-electron PySCF's, by up to 0.6 eV, and some metals' were off by as large a share or more. A small shift whose initial- and final-state parts nearly cancel can be off by a larger one. A member with unlike atoms of an element gives the sort that its note names. Unless the quantity names an element, that atom can be of another element from one member to the next, as the one that binds comes first. Outside metals each face has its own zero, its vacuum level, so a change of binding energy between faces includes that of their potentials, and spectra wouldn't show it as it stands. Members can differ in their site and coverage, and their own records have the known errors."], "members": [{"member": "Mo(110), with half a layer of O in threefold hollows (2×1)", "note": "1s of O in CO2, bonded to C, and to 2 Mo of the surface; counted from free CO2's O bonded to C", "r²SCAN": -5.23, "RPBE": -5.18, "PBEsol": -4.91}, {"member": "Ru(0001), with a quarter layer of O in hcp hollows (2×2)", "note": "1s of O in CO2, bonded to C, and to Ru of the surface; counted from free CO2's O bonded to C", "r²SCAN": -1.87, "RPBE": -2.09, "PBEsol": -1.96}], "agreement": {"margin": 0.1, "all methods": {"on_each_member's_sign": {"agree": 2, "disagree": 0}, "on_each_pair's_order": {"agree": 1, "disagree": 0}}, "RPBE against r²SCAN": {"on_each_member's_sign": {"agree": 2, "disagree": 0}, "on_each_pair's_order": {"agree": 1, "disagree": 0}, "mean_difference": -0.085, "mean_absolute_difference_as_percent_of_the_mean_size": 3.8, "mean_absolute_difference_in_changes_between_members_as_percent_of_their_mean_size": 8.0}, "PBEsol against r²SCAN": {"on_each_member's_sign": {"agree": 2, "disagree": 0}, "on_each_pair's_order": {"agree": 1, "disagree": 0}, "mean_difference": 0.115, "mean_absolute_difference_as_percent_of_the_mean_size": 5.8, "mean_absolute_difference_in_changes_between_members_as_percent_of_their_mean_size": 12.2}}}, {"quantity": "C 1s binding energy from the Fermi level, in eV", "methods_and_checks": ["Plane-wave PAW DFT in VASP 6.6.1, as the difference of total energies with and without a core hole, corrected on a surface for the hole's periodic images. Each functional takes the same structure, which r²SCAN+rVV10 in our DFT code relaxed, mostly from a learned potential's proposal. Each element's binding energies are tied to one measured line, so the functionals' agreement on their size shows little, and it's their changes between members that test them. The runs have a frozen core, and on our test molecules r²SCAN's 2p shifts of Al, Si, P and S were on average 6 to 7% larger than all-electron PySCF's, by up to 0.6 eV, and some metals' were off by as large a share or more. A small shift whose initial- and final-state parts nearly cancel can be off by a larger one. A member with unlike atoms of an element gives the sort that its note names. Unless the quantity names an element, that atom can be of another element from one member to the next, as the one that binds comes first. Outside metals each face has its own zero, its vacuum level, so a change of binding energy between faces includes that of their potentials, and spectra wouldn't show it as it stands. Members can differ in their site and coverage, and their own records have the known errors."], "members": [{"member": "Mo(110), with half a layer of O in threefold hollows (2×1)", "note": "1s of C in CO2, bonded to 2 O, and to 2 Mo of the surface", "r²SCAN": 286.06, "RPBE": 286.01, "PBEsol": 286.19}, {"member": "Ru(0001), with a quarter layer of O in hcp hollows (2×2)", "note": "1s of C in CO2, bonded to 2 O", "r²SCAN": 289.4, "RPBE": 288.94, "PBEsol": 289.03}], "agreement": {"margin": 0.1, "all methods": {"on_each_member's_sign": {"agree": 2, "disagree": 0}, "on_each_pair's_order": {"agree": 1, "disagree": 0}}, "RPBE against r²SCAN": {"on_each_member's_sign": {"agree": 2, "disagree": 0}, "on_each_pair's_order": {"agree": 1, "disagree": 0}, "mean_difference": -0.255, "mean_absolute_difference_as_percent_of_the_mean_size": 0.1, "mean_absolute_difference_in_changes_between_members_as_percent_of_their_mean_size": 12.3}, "PBEsol against r²SCAN": {"on_each_member's_sign": {"agree": 2, "disagree": 0}, "on_each_pair's_order": {"agree": 1, "disagree": 0}, "mean_difference": -0.12, "mean_absolute_difference_as_percent_of_the_mean_size": 0.1, "mean_absolute_difference_in_changes_between_members_as_percent_of_their_mean_size": 15.0}}}, {"quantity": "shift from free CO2's C bonded to 2 O, in eV", "methods_and_checks": ["Plane-wave PAW DFT in VASP 6.6.1, as the difference of total energies with and without a core hole, corrected on a surface for the hole's periodic images. Each functional takes the same structure, which r²SCAN+rVV10 in our DFT code relaxed, mostly from a learned potential's proposal. Each element's binding energies are tied to one measured line, so the functionals' agreement on their size shows little, and it's their changes between members that test them. The runs have a frozen core, and on our test molecules r²SCAN's 2p shifts of Al, Si, P and S were on average 6 to 7% larger than all-electron PySCF's, by up to 0.6 eV, and some metals' were off by as large a share or more. A small shift whose initial- and final-state parts nearly cancel can be off by a larger one. A member with unlike atoms of an element gives the sort that its note names. Unless the quantity names an element, that atom can be of another element from one member to the next, as the one that binds comes first. Outside metals each face has its own zero, its vacuum level, so a change of binding energy between faces includes that of their potentials, and spectra wouldn't show it as it stands. Members can differ in their site and coverage, and their own records have the known errors."], "members": [{"member": "Mo(110), with half a layer of O in threefold hollows (2×1)", "note": "1s of C in CO2, bonded to 2 O, and to 2 Mo of the surface; counted from free CO2's C bonded to 2 O", "r²SCAN": -6.47, "RPBE": -6.25, "PBEsol": -6.04}, {"member": "Ru(0001), with a quarter layer of O in hcp hollows (2×2)", "note": "1s of C in CO2, bonded to 2 O; counted from free CO2's C bonded to 2 O", "r²SCAN": -3.02, "RPBE": -3.2, "PBEsol": -3.04}], "agreement": {"margin": 0.1, "all methods": {"on_each_member's_sign": {"agree": 2, "disagree": 0}, "on_each_pair's_order": {"agree": 1, "disagree": 0}}, "RPBE against r²SCAN": {"on_each_member's_sign": {"agree": 2, "disagree": 0}, "on_each_pair's_order": {"agree": 1, "disagree": 0}, "mean_difference": 0.02, "mean_absolute_difference_as_percent_of_the_mean_size": 4.2, "mean_absolute_difference_in_changes_between_members_as_percent_of_their_mean_size": 11.6}, "PBEsol against r²SCAN": {"on_each_member's_sign": {"agree": 2, "disagree": 0}, "on_each_pair's_order": {"agree": 1, "disagree": 0}, "mean_difference": 0.205, "mean_absolute_difference_as_percent_of_the_mean_size": 4.7, "mean_absolute_difference_in_changes_between_members_as_percent_of_their_mean_size": 13.0}}}, {"quantity": "shift from the substrate's own line, of a surface atom that the species has changed, in eV", "methods_and_checks": ["Plane-wave PAW DFT in VASP 6.6.1, as the difference of total energies with and without a core hole, corrected on a surface for the hole's periodic images. Each functional takes the same structure, which r²SCAN+rVV10 in our DFT code relaxed, mostly from a learned potential's proposal. Each element's binding energies are tied to one measured line, so the functionals' agreement on their size shows little, and it's their changes between members that test them. The runs have a frozen core, and on our test molecules r²SCAN's 2p shifts of Al, Si, P and S were on average 6 to 7% larger than all-electron PySCF's, by up to 0.6 eV, and some metals' were off by as large a share or more. A small shift whose initial- and final-state parts nearly cancel can be off by a larger one. A member with unlike atoms of an element gives the sort that its note names. Unless the quantity names an element, that atom can be of another element from one member to the next, as the one that binds comes first. Outside metals each face has its own zero, its vacuum level, so a change of binding energy between faces includes that of their potentials, and spectra wouldn't show it as it stands. Members can differ in their site and coverage, and their own records have the known errors."], "members": [{"member": "Mo(110), with half a layer of O in threefold hollows (2×1)", "note": "3d5/2 of surface Mo bonded to O and 10 Mo, and to C of the species", "r²SCAN": 0.0, "RPBE": -0.04, "PBEsol": -0.05}, {"member": "Ru(0001), with a quarter layer of O in hcp hollows (2×2)", "note": "3d5/2 of surface Ru bonded to 9 Ru, and to O of the species", "r²SCAN": -0.41, "RPBE": -0.39, "PBEsol": -0.35}], "agreement": {"margin": 0.1, "all methods": {"on_each_member's_sign": {"agree": 1, "disagree": 0, "too_close_to_tell": 1}, "on_each_pair's_order": {"agree": 1, "disagree": 0}}, "RPBE against r²SCAN": {"on_each_member's_sign": {"agree": 1, "disagree": 0, "too_close_to_tell": 1}, "on_each_pair's_order": {"agree": 1, "disagree": 0}, "mean_difference": -0.01, "mean_absolute_difference_as_percent_of_the_mean_size": 14.6, "mean_absolute_difference_in_changes_between_members_as_percent_of_their_mean_size": 14.6}, "PBEsol against r²SCAN": {"on_each_member's_sign": {"agree": 1, "disagree": 0, "too_close_to_tell": 1}, "on_each_pair's_order": {"agree": 1, "disagree": 0}, "mean_difference": 0.005, "mean_absolute_difference_as_percent_of_the_mean_size": 26.8, "mean_absolute_difference_in_changes_between_members_as_percent_of_their_mean_size": 26.8}}}]}